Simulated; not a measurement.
{"formula": "ZrCu4Al8", "space_group": "I4/mmm", "property": "orbital make-up of the electronic states", "method": {"name": "r²SCAN, with Löwdin's projections of the states", "program": "our DFT code", "known_error": "In our tests on 61 crystals, our DFT code and VASP agreed within 0.05 eV on a centre and 1 point on a share nine times in ten, but another choice of orbitals often changes a share by 10 to 60% of itself, and typically moves a centre by 0.1 eV, or by 0.3 for an early metal's d and 0.7 for a metal's p."}, "notes": ["Our DFT code projects the states on free atoms' orbitals, made orthogonal by Löwdin's method, and our own script averages over energy, so counts and shares are approximate.", "A shell's centre is the mean energy of the middle 80% of its filled states, over all its element's atoms, and its marks are the means around their 10% and 90% points. Its count includes its share of the bonds, so a formally empty shell has one too.", "Energies are from the Fermi level, and states are counted down to −12 eV, or −17 for Zr 4d and Al 3p. A shell may have gaps between its marks, so its centre is a mean and needn't be a level. Weight in a distant band can pull a mark far out, and the centre too.", "Densities of states are of both spins, and are converged to about 5%, except beside narrow peaks and in dips. Those at the Fermi level are averaged over about 0.1 eV, so beside a steep edge they take in its tail.", "The rest of the states lies in shells that aren't named, such as most elements' outer s, or in no orbital, as between the atoms. Most metals' empty p shells aren't projected on, so their neighbours' counts and shares take in part of that weight."], "values": {"filled_shells": {"Zr 4d": {"electrons_per_atom": 3.4, "centre_eV": -2.4, "lower_mark_eV": -6.1, "upper_mark_eV": -0.4}, "Cu 3d": {"electrons_per_atom": 9.7, "centre_eV": -4.65, "lower_mark_eV": -5.8, "upper_mark_eV": -3.4}, "Al 3p": {"electrons_per_atom": 2.4, "centre_eV": -4.65, "lower_mark_eV": -8.9, "upper_mark_eV": -1.3}}, "states_at_the_fermi_level_per_eV_per_atom": 0.27, "mean_states_per_eV_per_atom_in_ranges_from_the_fermi_level": {"−1.5 to 0 eV": 0.25, "−0.3 to 0 eV": 0.26, "0 to 0.3 eV": 0.38, "0 to 1.5 eV": 0.45}, "shares_at_the_fermi_level_percent": {"Al 3p": 37, "Zr 4d": 29, "Cu 3d": 6, "the rest": 27}, "states_at_the_fermi_level_per_eV_per_atom_of_its_element": {"Zr 4d": 1.0, "Cu 3d": 0.055, "Al 3p": 0.16}}, "structure": {"cell": {"a": 8.632, "c": 5.047}, "sites": [["Zr", "2a", 0, 0, 0], ["Cu", "8f", 0.25, 0.25, 0.25], ["Al", "8i", 0.3452, 0, 0], ["Al", "8j", 0.2845, 0.5, 0]], "relaxed_in": "r²SCAN", "starting_structure": "a calculated one from the Open Quantum Materials Database"}, "ground_state": {"method": "r²SCAN", "program": "our DFT code", "energy_above_hull_meV_per_atom": 35, "magnetic_order": "none"}, "notes_on_the_results": {"notes": ["Within 1.5 eV of the Fermi level the density of states, per eV and atom and averaged over about 0.1 eV, is highest (0.55) at +0.90 eV. Within 1.5 eV of the Fermi level it is lowest (0.22) at −0.75 eV."]}, "run_times": {"this_property": ["Our DFT code, r²SCAN single point with density of states (13 atoms, 8×8×8 k-mesh, 15×15×15 k-mesh for the density of states): 24 s on 16 vCPUs (AMD EPYC)."]}}